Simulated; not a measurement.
{"formula": "Al4TiO8", "space_group": "C2/m", "property": "Seebeck coefficient against doping and temperature", "of": {"carriers": "holes"}, "method": {"name": "Boltzmann equation at a constant relaxation time, on r²SCAN's bands with spin–orbit coupling", "program": "The DFT code and BoltzTraP2 26.3.1"}, "notes": ["BoltzTraP2 interpolated the bands from 275 k-points that symmetry leaves distinct, and misses further points near the edges by about 1 meV.", "Each mass is that of one parabolic band with as many holes and the same conductivity or Seebeck coefficient.", "The values without an axis are for grains of all orientations side by side. In so low a symmetry the axes are the conductivity's principal ones, which are found anew at each doping and temperature.", "While one sign of carrier conducts, the coefficient depends on how the relaxation time changes with energy, and not on its length. The second set of values has scattering in proportion to the density of states, which in doped crystals missed measurements by more, nearly always falling short, and sometimes had the wrong sign.", "Doping only moves the Fermi level in the static crystal's bands, which is crude at 10²¹ per cm³. Phonon drag and polarons are left out, and whether the crystal can be so doped or so heated isn't calculated.", "The remaining notes are on the crystal's structure and ground state.", "The gap in r²SCAN is typically 20 to 30% too narrow, by our tests."], "caution": "Some of these results are doubtful; see the notes after them.", "structure": {"cell": {"a": 11.724, "b": 2.935, "c": 9.248, "beta": 123.82}, "sites": [["Al", "4i", 0.238, 0, 0.6323], ["Al", "4i", 0.4631, 0, 0.2892], ["Ti", "2a", 0, 0, 0], ["O", "4i", 0.1047, 0, 0.6846], ["O", "4i", 0.1702, 0, 0.2259], ["O", "4i", 0.3564, 0, 0.5435], ["O", "4i", 0.439, 0, 0.0834]], "relaxed_in": "r²SCAN", "starting_structure": "a calculated one, made by putting other elements into a structure from the Materials Project or the Crystallography Open Database and relaxing it with the learned potential PET-OMat"}, "values": {"net_doping_per_cm3": [1e+18, 1e+19, 1e+20, 1e+21], "seebeck_coefficient_microvolt_per_K": {"300 K": [742, 543, 346, 154], "600 K": [806, 608, 410, 213], "900 K": [846, 648, 449, 252]}, "seebeck_coefficient_with_scattering_by_density_of_states_microvolt_per_K": {"300 K": [711, 513, 319, 146], "600 K": [794, 596, 398, 204], "900 K": [831, 633, 435, 237]}, "seebeck_coefficient_by_axis_microvolt_per_K": {"best conducting": {"300 K": [738, 540, 342, 174], "600 K": [822, 624, 425, 226], "900 K": [853, 654, 456, 257]}, "second": {"300 K": [765, 566, 368, 145], "600 K": [799, 601, 402, 206], "900 K": [845, 647, 449, 254]}, "third": {"300 K": [688, 489, 292, 106], "600 K": [760, 561, 364, 171], "900 K": [807, 609, 411, 217]}}, "conductivity_over_relaxation_time_1e18_per_ohm_m_s": {"300 K": [0.0047, 0.047, 0.47, 4.5], "600 K": [0.0043, 0.043, 0.43, 4.2], "900 K": [0.004, 0.04, 0.4, 3.9]}, "conductivity_over_relaxation_time_by_axis_1e18_per_ohm_m_s": {"best conducting": {"300 K": [0.0061, 0.061, 0.6, 6.2], "600 K": [0.0064, 0.064, 0.64, 6.5], "900 K": [0.0063, 0.063, 0.63, 6.2]}, "second": {"300 K": [0.0059, 0.059, 0.6, 5.7], "600 K": [0.0052, 0.052, 0.52, 4.9], "900 K": [0.0048, 0.048, 0.47, 4.6]}, "third": {"300 K": [0.0021, 0.021, 0.2, 1.5], "600 K": [0.0013, 0.013, 0.13, 1.1], "900 K": [0.00097, 0.0097, 0.096, 0.88]}}, "fermi_level_below_the_valence_band_top_eV": {"300 K": [-0.16, -0.1, -0.04, 0.03], "600 K": [-0.37, -0.25, -0.13, 0.0], "900 K": [-0.6, -0.42, -0.24, -0.05]}, "conductivity_mass_in_electron_masses": {"300 K": [6.0, 6.0, 6.0, 6.3], "600 K": [6.6, 6.6, 6.6, 6.8], "900 K": [7.1, 7.1, 7.1, 7.2]}, "seebeck_mass_in_electron_masses": {"300 K": [6.8, 6.8, 6.8, 6.3], "600 K": [5.6, 5.6, 5.6, 5.4], "900 K": [5.1, 5.1, 5.1, 5.0]}, "highest_power_factor_over_relaxation_time_1e10_W_per_m_K2_s": {"300 K": 11, "600 K": 19, "900 K": 25}, "doping_at_that_power_factor_per_cm3": {"300 K": 8e+20, "600 K": 1e+21, "900 K": 1e+21}, "seebeck_coefficient_at_that_power_factor_microvolt_per_K": {"300 K": 170, "600 K": 213, "900 K": 252}, "gap_of_these_bands_eV": 2.91}, "ground_state": {"method": "r²SCAN", "program": "dft", "energy_above_hull_meV_per_atom": 21, "magnetic_order": "none"}, "notes_on_the_results": {"notes": ["The holes are so heavy that they may hop rather than move in bands, which the calculation assumes.", "The bands have a gap of 2.91 eV, against a gap of 2.91 eV without spin–orbit coupling.", "Within 0.3 eV of their top, the valence bands have maxima at a point near k = (0.55, 0, −0.2) (2 valleys) and at the zone-boundary point k = (1, 0, −0.5) (one valley, 0.28 eV lower). Here k is in the reciprocal axes of the conventional cell. Valleys with a barrier of under 15 meV between them count as one.", "The highest power factor is sought among the dopings of 10¹⁷ to 10²¹ per cm³ that give the coefficient the carriers' own sign, and leave the Fermi level within 0.5 eV of the gap. At 600 and 900 K it is still rising at one of those limits."], "on_the_method": {"known_error": "In our only tests with gaps over 1 eV in r²SCAN, on three oxides and TiCoSb, whose gaps reach 2.2 eV, it fell short of all 14 measured coefficients, typically by a third."}}, "run_times": {"this_property": ["r²SCAN+SOC single point with band energies, 3 runs (13 atoms, 80 k-points): from 11 s (bands at 185 k-points) to 15 s (bands at 88 k-points) on 16 vCPUs (AMD EPYC), summing to 37 s.", "BoltzTraP2, band interpolation and Boltzmann transport (13 atoms, 9 bands, 275 irreducible k-points): 6 s on 4 vCPUs (Intel Xeon).", "BoltzTraP2, band interpolation and search for valleys (13 atoms, 9 bands, 275 irreducible k-points): 4 s on 4 vCPUs (Intel Xeon).", "Together these used 11 vCPU-minutes."]}}